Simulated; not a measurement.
{"property": "XPS core-level shifts at a defect", "host": "β-Ga₂O₃", "formula": "Ga2O3", "space_group": "C2/m", "defect": "N on a site of O next to Si on a site of Ga", "symbol": "N_O–Si_Ga(0)", "charge": 0, "series": ["Core-level shifts of N in β-Ga₂O₃", "Core-level shifts of Si in β-Ga₂O₃", "Core-level shifts of the host's atoms around a guest on a site of O next to Si on a site of Ga in β-Ga₂O₃"], "method": "Every value is calculated by DFT, and not measured, in the plane-wave PAW program VASP 6.6.1. The cell has 170 sites, on a lattice from r²SCAN in our DFT code, with one mean-value k-point, a cutoff of 410 eV, a finer grid for the density than usual and the PAW files Ga_d_GW, N, O and Si_GW. The start is the lowest state of this charge in an earlier search of many sites, shapes and spins, in r²SCAN and HSE06. Its relaxation is in the meta-GGA r²SCAN, as a closed shell. That state's bonds, charges and core levels are used to choose at most three atoms, within 5.5 Å of the defect. On that structure, r²SCAN, the screened hybrid HSE06 and the GGA PBEsol give each one's binding energy as the difference of two total energies (ΔSCF), without and with a whole core hole. Its electron leaves the cell, the valence electrons relax, and the atoms and the other core electrons are held. The hole has no spin, and there is no spin–orbit coupling. Such an energy holds a constant of the PAW file, so only its shift is given, from a reference in the same supercell. Our own code aligns each cell with the perfect one by its far atoms' core levels, and takes out the potential of a charged defect's images, as Kumagai and Oba's point charges (Phys. Rev. B 89, 195205) in the crystal's calculated static permittivity. Bader charges are from critic2, with the smooth valence density summed in the whole density's basins, so they can differ from all-electron ones. The warm-ups start from neutral atoms' density, which in a charged cell draws a harmless warning from VASP's mixer (BRMIX).", "definitions": "A positive shift is to a higher binding energy. It's that between two peaks of one sample, with one Fermi level, in the limit of few defects. A defect that moves the Fermi level also moves all the peaks together, which isn't counted. A charged defect's own potential is counted, with no screening by free carriers or by a nearby defect of the other sign. The initial-state part is from the Kohn–Sham core level in the ground state, and the screening part is the rest, which is negative where the electrons screen the hole better than at the reference. The final state is the one that an SCF with a closed shell reached, and there are no satellites, widths or intensities. Few atoms lie beside a dilute defect, so a shift doesn't show that its peak could be seen. A small v is a vacancy.", "lab_check": "This method missed its lab check, whose mark was a mean miss of 25%. On 36 shifts of a host's atom with one or two known bonds changed, r²SCAN's mean miss was 0.63 eV, or 56% of the measured shifts' mean size (59% in HSE06 and 52% in PBEsol). Of the 34 that were measured at 0.3 eV or more, it gave 33 the right sign and 1 almost no shift, but it gave the smaller shift of Si–H in silicon the wrong sign. All are lines of O, C, Si, Ge or As, so no metal's line was checked, and none was measured at a lone defect in a bulk crystal. They are of the same bond at a surface, at an interface or in a film, where its strain, screening and charge differ. Our shift was too large in 13 of the 14 where our defect was charged (mostly O–H), and too small in 15 of the 22 where it was neutral. On 6 shifts between two forms of a guest, mostly in heavily doped or implanted samples, r²SCAN's mean miss was 2.55 eV (89%), with every sign right. Most of that miss is from two shifts in SiO₂ between forms of opposite charge, which it made about 2.5 times too large.", "known_error": "In our tests in r²SCAN, a cell about twice as large moved 35 shifts at 16 charged defects by a mean 0.02 eV (1.5% of their mean size) and at most 0.08, and 12 shifts at 6 neutral ones by a mean 0.04 eV (6%) and at most 0.15, at a deep defect in silicon. A cutoff of 600 eV with harder PAW files for the light elements moved 20 shifts by a mean 0.01 eV (0.7%). Like atoms' core levels in the perfect cells differ by up to 0.04 eV, and mostly by under 0.01, so a shift of under 0.1 eV means little. Searching 61 defects again, with three times the random moves, found a lower state at 7 of their 183 stable charges (4%).", "notes": ["In our tests on a few gas molecules, the frozen core of this PAW file for Si made Si 2p shifts about 10% larger than all-electron ΔSCF's in PySCF with bonds to F or Cl, and about 20% with bonds to O."], "lines": [{"line": "N 1s", "atom": "N1", "which": "the defect's own N", "neighbours_in_r²SCAN": "1 Si at 1.70 Å and 3 Ga at 1.98 to 2.05 Å", "Bader_charge_in_r²SCAN_e": -1.9, "against": "the line of N_O(-1) in the same crystal", "shift_eV": {"r²SCAN": 0.66, "HSE06": 0.67, "PBEsol": 0.59}, "agreement_between_methods": "The three methods agree on the sign. They span 0.08 eV, or 13% of their mean size.", "parts_in_r²SCAN_eV": {"initial_state": 0.47, "screening": 0.19}, "alignment_and_images_included_in_r²SCAN_eV": 0.3, "reference_sites_in_r²SCAN": [{"neighbours": "4 Ga at 1.85 to 1.97 Å", "Bader_charge_e": -1.59}]}, {"line": "Si 2p", "atom": "Si2", "which": "the defect's own Si", "neighbours_in_r²SCAN": "3 O at 1.67 Å and 1 N at 1.70 Å", "Bader_charge_in_r²SCAN_e": 3.16, "against": "the line of Si_Ga(+1) in the same crystal", "shift_eV": {"r²SCAN": -0.88, "HSE06": -0.88, "PBEsol": -0.81}, "agreement_between_methods": "The three methods agree on the sign. They span 0.07 eV, or 8% of their mean size.", "parts_in_r²SCAN_eV": {"initial_state": -0.71, "screening": -0.17}, "alignment_and_images_included_in_r²SCAN_eV": -0.29, "reference_sites_in_r²SCAN": [{"neighbours": "4 O at 1.65 to 1.66 Å", "Bader_charge_e": 3.2}]}, {"line": "O 1s", "atom": "O3", "which": "the O whose bonds the defect changes most, or one of several such, which is on or near a site of its own, 1.7 Å from the nearest part of the defect", "neighbours_in_r²SCAN": "1 Si at 1.67 Å and 2 Ga at 2.04 Å", "Bader_charge_in_r²SCAN_e": -1.5, "against": "the line of O on the same kind of site in the perfect crystal", "shift_eV": {"r²SCAN": 0.58, "HSE06": 0.57, "PBEsol": 0.51}, "shift_from_the_mean_line_of_all_its_sites_eV": {"r²SCAN": 0.35, "HSE06": 0.34, "PBEsol": 0.29}, "agreement_between_methods": "The three methods agree on the sign. They span 0.07 eV, or 13% of their mean size.", "parts_in_r²SCAN_eV": {"initial_state": 0.33, "screening": 0.25}, "alignment_and_images_included_in_r²SCAN_eV": 0.01, "reference_sites_in_r²SCAN": [{"share": 0.33, "neighbours": "4 Ga at 1.87 to 2.08 Å", "Bader_charge_e": -1.31, "shift_from_the_mean_eV": 0.1}, {"share": 0.33, "neighbours": "3 Ga at 1.84 to 1.94 Å", "Bader_charge_e": -1.3, "shift_from_the_mean_eV": 0.12}, {"is_this_atom's": true, "share": 0.33, "neighbours": "3 Ga at 1.84 to 1.94 Å", "Bader_charge_e": -1.3, "shift_from_the_mean_eV": -0.22}]}], "structure_in_r²SCAN": {"shape": "One N lies on a 4-fold site of O, with 1 Si at 1.70 Å and 3 Ga at 1.98 to 2.05 Å. One Si lies on a 4-fold site of Ga, with 3 O at 1.67 Å and 1 N at 1.70 Å. Those two atoms are 1.70 Å apart. The site of O that holds N is of kind 1 of 3, which has 4 Ga at 1.87 to 2.07 Å in the perfect crystal. The site of Ga that holds Si is of kind 1 of 2, which has 4 O at 1.84 to 1.87 Å in the perfect crystal.", "largest_force_eV_per_Å": 0.02, "triplet_above_the_closed_shell_at_this_structure_and_k_point_eV": 3.53, "nearest_and_most_shifted_atoms": {"columns": "atom, x, y and z (Å from the defect's middle), Bader charge (e), and initial-state shift (eV; Ga 2p, N 1s, O 1s and Si 2p) from its own site in the perfect crystal, or for one of the defect's own atoms from its reference", "rows": ["N1 -0.619 -0.001 0.586 -1.90 +0.47", "Si2 0.619 0.001 -0.586 +3.16 -0.71", "O3 0.237 0.002 -2.212 -1.50 +0.33", "O4 1.564 1.367 -0.377 -1.47 +0.50", "O5 1.563 -1.366 -0.379 -1.47 +0.50", "Ga6 -2.500 0.000 -0.043 +1.95 -0.29", "Ga7 -0.821 1.469 2.003 +1.96 -0.29", "Ga8 -0.826 -1.472 2.004 +1.96 -0.29", "O9 -1.214 0.000 3.236 -1.30 -0.22", "O10 -2.754 1.543 1.378 -1.31 -0.25", "O11 -2.755 -1.548 1.380 -1.31 -0.25", "O12 -2.255 1.554 -1.199 -1.30 -0.19", "O13 -2.258 -1.556 -1.200 -1.30 -0.20", "O14 1.085 -1.530 2.414 -1.30 -0.13", "O15 1.089 1.531 2.422 -1.30 -0.12", "Ga16 0.635 -2.997 -0.623 +1.92 +0.23"]}, "references": {"N_O(-1)": "One N lies on a 4-fold site of O, with 4 Ga at 1.85 to 1.97 Å. The site of O that holds N is of kind 1 of 3, which has 4 Ga at 1.87 to 2.07 Å in the perfect crystal.", "Si_Ga(+1)": "One Si lies on a 4-fold site of Ga, with 4 O at 1.65 to 1.66 Å. The site of Ga that holds Si is of kind 1 of 2, which has 4 O at 1.84 to 1.87 Å in the perfect crystal."}, "primitive_cell_Å": ["0.0000 3.0398 0.0000", "-1.3888 0.0000 5.6410", "6.1283 -1.5199 0.0022"], "supercell_matrix": [[-2, -2, -1], [-4, 1, 0], [1, -1, -2]], "nearest_image_Å": 12.6}, "run_times": ["r²SCAN relaxation in VASP, with core levels and a triplet's single point, 3 runs (170 atoms): 1,278 to 1,971 s each on 16 vCPUs (AMD EPYC).", "r²SCAN relaxation of the perfect cell in VASP, with core levels (170 atoms): 1,010 s on 16 vCPUs (AMD EPYC).", "r²SCAN single point in VASP, and its Bader charges in critic2, 4 runs (170 atoms): 458 to 847 s each on 16 vCPUs (AMD EPYC).", "r²SCAN single points without a core hole and with each, in VASP, from a semilocal warm-up, 4 runs (170 atoms): 930 to 2,472 s each on 16 vCPUs (AMD EPYC).", "HSE06 single point without a core hole, in VASP, from a semilocal warm-up, 4 runs (170 atoms): 2,111 to 3,484 s each on 16 vCPUs (AMD EPYC, Intel Xeon).", "HSE06 single point with a core hole, in VASP, from a semilocal warm-up, 8 runs (170 atoms): 2,482 to 3,548 s each on 16 vCPUs (AMD EPYC, Intel Xeon).", "PBEsol single points without a core hole and with each, in VASP, from a semilocal warm-up, 4 runs (170 atoms): 427 to 1,066 s each on 16 vCPUs (AMD EPYC, Intel Xeon).", "PBEsol single point without a core hole, in VASP, from a semilocal warm-up (170 atoms): 371 s on 16 vCPUs (AMD EPYC)."]}